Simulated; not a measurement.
{"formula": "SrCu3Se3", "space_group": "P6_3/m", "property": "band gap", "method": {"name": "HSE06, without phonons or spin–orbit coupling", "program": "dft", "known_error": "In our tests HSE06 closed several narrow gaps, of up to 0.3 eV, and an optical one of 0.75 eV. A zero can also be false where the real crystal has a lower symmetry."}, "notes": ["The calculation keeps the crystal's symmetry, so it could miss a gap that needs orbitals or charges to order, or atoms to pair."], "caution": "The crystal's structure or ground state is in some doubt; see the notes after the results.", "values": {"band_gap_eV": 0.0}, "structure": {"cell": {"a": 9.465, "c": 4.138}, "sites": [["Sr", "2c", "1/3", "2/3", 0.25], ["Cu", "6h", 0.4092, 0.0509, 0.25], ["Se", "6h", 0.399, 0.3019, 0.25]], "relaxed_in": "r²SCAN", "starting_structure": "a calculated one from the Alexandria database"}, "ground_state": {"method": "r²SCAN", "program": "dft", "energy_above_hull_meV_per_atom": 79, "band_gap_eV": 0.0, "magnetic_order": "none"}, "notes_on_the_results": {"notes": ["The remaining notes are on the crystal's structure and ground state.", "Another structure of this formula, one from Alexandria in space group R-3, lies 25 meV per atom below the crystal."]}, "run_times": {"this_property": ["HSE06 single point with band energies (14 atoms, 63 k-points, bands at 6 k-points): 85 s on 16 vCPUs (Intel Xeon).", "HSE06 single point (14 atoms, 63 k-points): 67 s on 16 vCPUs (Intel Xeon).", "Together these used 41 vCPU-minutes."]}}